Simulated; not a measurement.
{"formula": "La3Si2O8Cl", "space_group": "C2/c", "property": "barrier to an ion's migration", "of": {"ion": "La", "charge": 3, "mechanism": "vacancy", "path": "the easiest"}, "method": {"name": "r²SCAN in a supercell, on paths from nudged elastic bands in the learned potential PET-MAD", "program": "The DFT code, with UPET 0.3.1 and ASE 3.30 for the paths", "known_error": ""}, "notes": ["The barrier is the least energy, above the lowest form of one isolated vacancy, at which the hops that were found join into an endless path. The energy to make the vacancy, its binding to other defects, and zero-point motion are left out.", "The supercell has 84 atoms and repeats every 8.9 Å, with the crystal's lattice held. The vacancy is made by removing La³⁺, against a uniform background charge, so no polaron goes with it. A real vacancy may take a lower charge than that.", "The potential's own figures and the size corrections come from structures that the learned potential PET-MAD relaxed and DFT didn't. The potential was trained on r²SCAN, and has no notion of charge.", "Each energy has its own size correction, for the strain between the defect and its periodic copies, which the potential finds in a cell of 252 atoms. By a sum over point charges, the charge's interaction with its copies makes the barrier too high by about 2.1 eV divided by the static permittivity, which wasn't calculated.", "The limiting hop is that of DFT's path, and needn't be the one that sets the potential's own barrier.", "An element's sites are numbered in the order in which the structure lists them.", "The search follows a limited number of forms and hops, and can miss a lower path.", "Fixed settings of the search for hops, unless a run says otherwise: BFGS relaxes the defect's forms to 0.015 eV/Å or for 150 steps, whichever comes first. Each hop is first relaxed halfway along, in up to 5 of the roomiest ways past the atoms in between. Only hops that may bear on a barrier, and a few more, get a band, by one of those ways. Another way gets one only if its middle lies below that band's top, so a lower way can be missed. A band starts with 5 to 9 images between its ends, and has springs of 1 eV/Å² and the improved tangent. FIRE moves it to 0.3 eV/Å or for 25 steps, and then, with its top image climbing and looser limits for the others, to 0.04 eV/Å or for 80 steps. A band that passes a resting place is split there. A top image that hasn't settled is then moved on its own, by BFGS. A hop is given up if its ends relax to other places, if over 0.12 eV/Å is left on its top image, or if an atom jumps over 2.2 Å between images. In a larger cell BFGS relaxes each form and saddle to 0.01 eV/Å or for 110 steps, with a saddle kept from moving along its unstable mode, or along its band if none is found. It counts as lost there if its fastest atom's distance to one of its 4 nearest neighbours changes by over 0.3 Å. Any band still running 120 minutes into the search is stopped, and so is any relaxation at 180 minutes.", "Fixed settings of the denser bands in PET-MAD: up to 12 hops that still have no saddle, and may decide the easiest path or the barrier that was asked for, get such bands from two starts, and keep the lower. Those have 7 to 35 images between their ends, whatever number the run has set, and springs of 5 eV/Å². FIRE moves them whole for up to 250 steps, and only then do their top images climb, by BFGS. They are given up 220 minutes into the search, and in this potential the search's other two limits on time are 180 minutes longer than usual.", "Fixed settings of DFT's correction of a hop: it takes up to 10 quasi-Newton steps, which start from the potential's force constants and move no atom over 0.2 Å. They end once the next is predicted to change the energy by under 0.02 eV, or 0.06 after the last that is allowed, and that change is added. A saddle whose first forces reach 0.15 eV/Å (rms) is also tested by a step off it, if any step is left.", "The remaining notes are on the crystal's structure and ground state.", "The gap in r²SCAN is typically 20 to 30% too narrow, by our tests."], "caution": "Some of these results are doubtful; see the notes after them.", "values": {"barrier_eV": 2.72, "path_crosses_the_crystal": "along c", "hops_calculated_in_DFT": [{"between": "La1 and La2", "length_Å": 4.77, "saddle_above_the_lowest_form_eV": 2.64}, {"between": "La2 and La2", "length_Å": 5.93, "direction": "along ⟨212⟩", "saddle_above_the_lowest_form_eV": 2.72}, {"between": "La2 and La2", "length_Å": 3.93, "saddle_above_the_lowest_form_eV": 2.8}, {"between": "La1 and La2", "length_Å": 4.53, "saddle_above_the_lowest_form_eV": 2.83}, {"between": "La2 and La2", "length_Å": 4.63, "direction": "in the bc plane", "saddle_above_the_lowest_form_eV": 2.95}, {"between": "La1 and La2", "length_Å": 4.18, "saddle_above_the_lowest_form_eV": 2.99}], "neighbours_of_the_moving_ion": {"at_the_limiting_saddle": "4 O at 2.49 to 2.56 Å and 2 Cl at 2.76 Å", "nearest_other_atom_there": "Si at 3.58 Å", "nearest_O_there_had_they_not_moved": "2.72 to 2.89 Å", "nearest_O_when_it_is_on_its_lattice_site": "8 at 2.47 to 2.88 Å"}, "size_correction_in_the_barrier_eV": 0.13, "by_the_learned_potential_alone": {"barrier_eV": 2.35, "energies_along_the_limiting_hop_without_size_correction_eV": [0.25, 0.68, 1.61, 1.89, 2.12, 2.17, 2.09, 1.88, 1.58, 0.67, 0.26], "limiting_hop_bows_by_Å": 0.4}}, "structure": {"cell": {"a": 14.547, "b": 6.53, "c": 8.855, "beta": 98.39}, "sites": [["La", "4e", 0, 0.0676, 0.25], ["La", "8f", 0.1849, 0.3963, 0.67], ["Si", "8f", 0.1583, 0.0557, 0.0265], ["O", "8f", 0.0789, 0.1209, 0.5323], ["O", "8f", 0.145, 0.2354, 0.1467], ["O", "8f", 0.1545, 0.1175, 0.8486], ["O", "8f", 0.2412, 0.4435, 0.4187], ["Cl", "4e", 0, 0.5257, 0.25]], "relaxed_in": "r²SCAN", "starting_structure": "a measured one from the Crystallography Open Database"}, "ground_state": {"method": "r²SCAN", "program": "dft", "energy_above_hull_meV_per_atom": 0, "magnetic_order": "none"}, "notes_on_the_results": {"notes": ["As the potential relaxes it, without DFT, the vacancy is lowest at La1. It is 0.31 eV higher at La2.", "The search tries no hop longer than 6.3 Å, and the 2.72 eV hop is nearly that long, so it may have missed a lower path.", "On the potential's vacancy and saddle, r²SCAN found forces of 0.15 eV/Å (rms). Relaxing them in r²SCAN moved atoms by up to 0.15 Å. That took 1 step for the vacancy and 1 step for the saddle.", "Of 12 candidate hops, the potential has a finished band for 8. With no correction for the cell's size, it has the limiting hop's top at 2.17 eV. The lowest hops that this calculation left to the potential are one from La2 to La2, of 5.76 Å along [2 0 −1], with its top at 3.81 eV; one from La1 to La2, of 6.11 Å, at 4.93 eV. Those with no finished band include one from La2 to La2, of 4.24 Å, whose roughly relaxed middle lies at 4.37 eV.", "By the potential alone, on structures that it relaxed and with its size corrections, joining hops into one network in the bc plane takes 0.33 eV more than its own easiest path.", "Joining hops into one network in all three directions takes 2.80 eV, by a calculation that rests partly on structures which only the potential relaxed.", "In the supercell the potential has 2.38 eV for the saddle that limits its own easiest path, and on the same structures, with no atom moved, a second potential, PET-OMat, has 2.26 eV."]}, "run_times": {"this_property": ["The learned potential PET-MAD, relaxations and nudged elastic bands for a vacancy's hops, then single points of the smaller cell in PET-OMat (83 atoms, at least 8 paths, minima and saddles relaxed again with 251 atoms): 21 min on 16 vCPUs (AMD EPYC).", "The learned potential PET-MAD, finite-difference Hessian to precondition DFT's steps, 7 runs (83 atoms): 62 to 80 s each on 4 vCPUs (Intel Xeon), summing to 8.5 min.", "r²SCAN single point, 19 runs (83 atoms, 1 k-point, charged cell): 19 to 36 s each on 4 vCPUs (AMD EPYC), summing to 9.0 min.", "Together these used 6.8 vCPU-hours."]}}